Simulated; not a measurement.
{"material": "amorphous La₂Si₂O₇ on 3C-SiC", "family": "amorphous insulators on silicon, germanium and other cubic channels", "design": {"channel": "3C-SiC", "host": "La", "guest": "Si", "share": 0.5, "nitrogen": 0}, "what": "one periodic stack of amorphous La₂Si₂O₇ and 3C-SiC(001), with two interfaces", "formula": "La14C60O69Si84", "method": "A stack is periodic, with two abrupt interfaces on 3C-SiC(001), and has no native oxide, interlayer, hydrogen or fixed charge. Both of the channel's faces end in Si. The insulator has just enough extra anions to take the electrons of the faces' cut bonds. The insulator was melted and quenched between the faces by the learned potential PET-MAD, with every mass set to 25 u, under restraints that keep the channel whole, its back bonds free of anions, the anions apart and the film unpolarised. Then r²SCAN relaxed it for up to about eight steps at one k-point, with the channel's inner planes held, and lined up the two sides by the potentials at their atoms. The insulator's edges are medians over 6 cells of the glass alone, which PET-MAD quenched and r²SCAN relaxed. They are from PBE0 with 1/ε∞ of exact exchange, in one snapshot of PET-MAD's zero-point and 300 K vibrations. The channel's edges are HSE06's at r²SCAN's lattice, with the valence edge raised as spin–orbit coupling raises r²SCAN's. The code is our DFT code, but for the channel's lattice and spin–orbit shift and the glass's ε∞, which are VASP's.", "check_against_measurements": {"summary": "This method failed its check, against internal photoemission from one group on 12 channels and photoemission from seven groups on silicon. Between channels, a change in the insulator's conduction edge over the channel's valence edge was 0.68 eV off (root mean square), where 0.5 was allowed and predicting no change gives 0.70. A change of insulator was 0.69 eV off for electrons, against 0.64, and 0.87 for holes, against 0.92. Without silica, both were about twice as far off as predicting no change. Against internal photoemission, the conduction edges of insulators other than silica lay 0.5 eV too low on silicon, on average, and 0.5 eV too high on germanium. Barriers for holes were 0.7 eV too high on average, and Al₂O₃'s and HfO₂'s on silicon 0.9 to 2.3 eV too high. Nine of the alloy channels weren't compared, SiGe among them. The channel's gap, which the barrier for electrons subtracts, is unchecked, as are the density, the permittivity and the bonds.", "properties": {}}, "caveats": ["The potential feels no long-range field, and it sets where the ions near the interface end up, and so the interface's dipole. Melting eight pairs again in r²SCAN moved their mean barriers by up to 0.7 eV, and the standard errors leave that out.", "A stack has a gap if r²SCAN gives it over 0.3 eV at its one k-point. The others are averaged in, and the mean is unsound if they are the majority.", "By our own rule, a cell is partly crystallised if its cations' strongest Bragg peak is over half a perfect crystal's. Glassy ones have 0.15 to 0.4 of it, and some lie between.", "The hybrid's gaps of these glasses can miss those of real films by about 2 eV either way. Silica's is 9.9 eV against a measured 8.9 (Afanas'ev and Stesmans, 2000)."], "against_photoemission": "This very pair wasn't compared. In the check's SiO₂ on 3C-SiC, the insulator's conduction edge over the channel's valence edge is within 0.1 eV of one group's measured value, and the barrier for holes is 1.09 eV above what follows from that group's gap of the insulator. This design may miss by another amount.", "this_stack": {"electron_barrier_ev": 4.056, "hole_barrier_ev": 0.479, "r2scan_gap_at_one_k_point_ev": 2.139}, "mean_of_all_stacks": {"electron_barrier_ev": 3.373, "hole_barrier_ev": 1.16, "percent_with_a_gap": 100.0}, "partly_crystallised": false, "strongest_bragg_peak_of_the_cations": 0.293, "mean_atom_of_the_channel_faces": {"bonds_to_insulator_anions": 2.0, "bonds_to_insulator_cations": 0.0, "bonds_along_the_face": 0.0, "share_with_under_four_bonds": 0.0}, "largest_force_left_ev_angstrom": 0.143, "quench_ps": 14.7, "structure_from_learned_potential": {"lattice_angstrom": [[8.708, 4.354, 0.0], [-4.354, 8.708, 0.0], [0.0, 0.0, 30.053]], "sites_fractional": [["Si", 0.9956, 0.9986, 0.4333], ["Si", 0.2829, 0.0948, 0.4317], ["Si", 0.2112, 0.404, 0.4293], ["Si", 0.4867, 0.4972, 0.43], ["Si", 0.4215, 0.8066, 0.4303], ["Si", 0.7054, 0.9018, 0.4328], ["Si", 0.566, 0.1849, 0.4343], ["Si", 0.9214, 0.3111, 0.4397], ["Si", 0.771, 0.5938, 0.4391], ["Si", 0.1361, 0.7172, 0.4404], ["C", 0.2465, 0.2484, 0.3962], ["C", 0.3508, 0.9517, 0.3968], ["C", 0.452, 0.6511, 0.3954], ["C", 0.5445, 0.3432, 0.3987], ["C", 0.6448, 0.0494, 0.3981], ["C", 0.7517, 0.7465, 0.3998], ["C", 0.8471, 0.4502, 0.4031], ["C", 0.9459, 0.1552, 0.4015], ["C", 0.0548, 0.8485, 0.4004], ["C", 0.1534, 0.5598, 0.4001], ["Si", 0.0957, 0.2006, 0.3615], ["Si", 0.2002, 0.8991, 0.3615], ["Si", 0.3002, 0.6032, 0.361], ["Si", 0.3978, 0.2974, 0.3605], ["Si", 0.4993, 0.0002, 0.3606], ["Si", 0.6034, 0.6997, 0.3611], ["Si", 0.6996, 0.3968, 0.3634], ["Si", 0.7969, 0.103, 0.363], ["Si", 0.9029, 0.7965, 0.3634], ["Si", 0.9989, 0.5044, 0.364], ["C", 0.15, 0.05, 0.326], ["C", 0.45, 0.15, 0.326], ["C", 0.35, 0.45, 0.326], ["C", 0.65, 0.55, 0.326], ["C", 0.55, 0.85, 0.326], ["C", 0.85, 0.95, 0.326], ["C", 0.75, 0.25, 0.326], ["C", 0.05, 0.35, 0.326], ["C", 0.95, 0.65, 0.326], ["C", 0.25, 0.75, 0.326], ["Si", 0.0, 0.0, 0.2898], ["Si", 0.3, 0.1, 0.2898], ["Si", 0.2, 0.4, 0.2898], ["Si", 0.5, 0.5, 0.2898], ["Si", 0.4, 0.8, 0.2898], ["Si", 0.7, 0.9, 0.2898], ["Si", 0.6, 0.2, 0.2898], ["Si", 0.9, 0.3, 0.2898], ["Si", 0.8, 0.6, 0.2898], ["Si", 0.1, 0.7, 0.2898], ["C", 0.25, 0.25, 0.2535], ["C", 0.35, 0.95, 0.2535], ["C", 0.45, 0.65, 0.2535], ["C", 0.55, 0.35, 0.2535], ["C", 0.65, 0.05, 0.2535], ["C", 0.75, 0.75, 0.2535], ["C", 0.85, 0.45, 0.2535], ["C", 0.95, 0.15, 0.2535], ["C", 0.05, 0.85, 0.2535], ["C", 0.15, 0.55, 0.2535], ["Si", 0.1, 0.2, 0.2173], ["Si", 0.2, 0.9, 0.2173], ["Si", 0.3, 0.6, 0.2173], ["Si", 0.4, 0.3, 0.2173], ["Si", 0.5, 1.0, 0.2173], ["Si", 0.6, 0.7, 0.2173], ["Si", 0.7, 0.4, 0.2173], ["Si", 0.8, 0.1, 0.2173], ["Si", 0.9, 0.8, 0.2173], ["Si", 1.0, 0.5, 0.2173], ["C", 0.15, 0.05, 0.1811], ["C", 0.45, 0.15, 0.1811], ["C", 0.35, 0.45, 0.1811], ["C", 0.65, 0.55, 0.1811], ["C", 0.55, 0.85, 0.1811], ["C", 0.85, 0.95, 0.1811], ["C", 0.75, 0.25, 0.1811], ["C", 0.05, 0.35, 0.1811], ["C", 0.95, 0.65, 0.1811], ["C", 0.25, 0.75, 0.1811], ["Si", 0.0, 0.0, 0.1449], ["Si", 0.3, 0.1, 0.1449], ["Si", 0.2, 0.4, 0.1449], ["Si", 0.5, 0.5, 0.1449], ["Si", 0.4, 0.8, 0.1449], ["Si", 0.7, 0.9, 0.1449], ["Si", 0.6, 0.2, 0.1449], ["Si", 0.9, 0.3, 0.1449], ["Si", 0.8, 0.6, 0.1449], ["Si", 0.1, 0.7, 0.1449], ["C", 0.25, 0.25, 0.1087], ["C", 0.35, 0.95, 0.1087], ["C", 0.45, 0.65, 0.1087], ["C", 0.55, 0.35, 0.1087], ["C", 0.65, 0.05, 0.1087], ["C", 0.75, 0.75, 0.1087], ["C", 0.85, 0.45, 0.1087], ["C", 0.95, 0.15, 0.1087], ["C", 0.05, 0.85, 0.1087], ["C", 0.15, 0.55, 0.1087], ["Si", 0.1023, 0.2004, 0.0741], ["Si", 0.1994, 0.8981, 0.0739], ["Si", 0.2958, 0.5976, 0.0714], ["Si", 0.3988, 0.2996, 0.0734], ["Si", 0.5028, 0.9988, 0.0728], ["Si", 0.6038, 0.7014, 0.0714], ["Si", 0.7, 0.402, 0.0738], ["Si", 0.7971, 0.102, 0.0737], ["Si", 0.8953, 0.8013, 0.071], ["Si", 0.003, 0.5015, 0.0707], ["C", 0.1518, 0.0495, 0.0391], ["C", 0.4504, 0.1492, 0.0381], ["C", 0.3467, 0.4453, 0.0348], ["C", 0.6516, 0.5484, 0.0362], ["C", 0.5563, 0.8525, 0.0332], ["C", 0.8425, 0.9566, 0.0357], ["C", 0.7494, 0.253, 0.0383], ["C", 0.0574, 0.3457, 0.0353], ["C", 0.9467, 0.6528, 0.0312], ["C", 0.2439, 0.7507, 0.0348], ["Si", 0.9962, 0.0161, 0.0062], ["Si", 0.3058, 0.0833, 0.004], ["Si", 0.2123, 0.3647, 0.9969], ["Si", 0.4985, 0.5026, 0.002], ["Si", 0.4017, 0.7945, 0.0029], ["Si", 0.6949, 0.9332, 0.9932], ["Si", 0.5944, 0.2172, 0.0037], ["Si", 0.9029, 0.2925, 0.004], ["Si", 0.8006, 0.5724, 0.9966], ["Si", 0.0865, 0.7354, 0.9966], ["Si", 0.7227, 0.2699, 0.5203], ["O", 0.7423, 0.8777, 0.9452], ["La", 0.9122, 0.0137, 0.8893], ["O", 0.254, 0.6076, 0.8818], ["O", 0.8378, 0.6158, 0.4866], ["O", 0.6124, 0.3863, 0.5343], ["La", 0.301, 0.6383, 0.6678], ["O", 0.0328, 0.0588, 0.5897], ["O", 0.041, 0.8883, 0.9752], ["O", 0.8882, 0.8125, 0.5675], ["O", 0.8356, 0.7943, 0.8739], ["O", 0.2149, 0.3504, 0.5499], ["O", 0.2908, 0.3991, 0.8198], ["O", 0.1781, 0.9974, 0.7694], ["O", 0.3016, 0.8223, 0.7221], ["Si", 0.6016, 0.2424, 0.748], ["O", 0.9114, 0.5256, 0.8119], ["O", 0.695, 0.2296, 0.7922], ["O", 0.354, 0.3964, 0.622], ["O", 0.4167, 0.1476, 0.46], ["Si", 0.5156, 0.5492, 0.742], ["O", 0.5472, 0.3585, 0.9759], ["O", 0.9494, 0.1516, 0.9753], ["O", 0.7014, 0.0784, 0.8666], ["O", 0.5838, 0.6151, 0.7857], ["O", 0.0812, 0.2229, 0.7965], ["O", 0.8024, 0.7147, 0.7156], ["La", 0.8503, 0.7503, 0.7921], ["O", 0.8506, 0.9503, 0.4591], ["O", 0.8568, 0.4909, 0.5786], ["La", 0.1195, 0.4672, 0.7688], ["O", 0.9961, 0.4972, 0.8929], ["O", 0.3369, 0.0013, 0.5451], ["O", 0.4821, 0.0643, 0.6134], ["O", 0.3162, 0.8381, 0.614], ["O", 0.1413, 0.0465, 0.4602], ["Si", 0.8617, 0.1944, 0.7064], ["O", 0.947, 0.9757, 0.8144], ["O", 0.5615, 0.8519, 0.4588], ["O", 0.6944, 0.1756, 0.7077], ["O", 0.1036, 0.5645, 0.695], ["O", 0.0767, 0.3593, 0.4583], ["O", 0.7281, 0.6841, 0.6339], ["O", 0.5838, 0.3998, 0.7327], ["O", 0.6167, 0.5479, 0.4587], ["O", 0.0798, 0.3172, 0.6245], ["O", 0.7399, 0.6394, 0.9533], ["O", 0.1125, 0.6787, 0.9473], ["La", 0.6945, 0.6402, 0.5553], ["O", 0.1905, 0.4378, 0.9499], ["O", 0.639, 0.0847, 0.9748], ["Si", 0.2037, 0.4078, 0.6009], ["O", 0.333, 0.8246, 0.8128], ["O", 0.4567, 0.1627, 0.7524], ["Si", 0.0303, 0.074, 0.7805], ["O", 0.9028, 0.1429, 0.6557], ["Si", 0.1377, 0.5492, 0.9138], ["La", 0.3933, 0.023, 0.6894], ["O", 0.864, 0.3156, 0.4921], ["La", 0.3196, 0.8472, 0.8879], ["O", 0.1932, 0.0316, 0.8778], ["La", 0.0193, 0.5037, 0.5285], ["Si", 0.6758, 0.742, 0.6818], ["La", 0.1132, 0.8673, 0.5571], ["O", 0.2611, 0.2156, 0.9749], ["La", 0.9142, 0.5203, 0.6566], ["O", 0.0963, 0.7299, 0.7779], ["O", 0.1425, 0.5647, 0.5995], ["La", 0.3129, 0.1765, 0.8254], ["O", 0.3482, 0.4491, 0.4584], ["O", 0.5626, 0.8458, 0.57], ["O", 0.7342, 0.161, 0.5593], ["O", 0.5322, 0.2964, 0.8573], ["O", 0.7261, 0.5665, 0.8752], ["O", 0.3516, 0.9396, 0.9751], ["Si", 0.2272, 0.8315, 0.7711], ["O", 0.1848, 0.0998, 0.6637], ["Si", 0.7145, 0.7284, 0.9062], ["Si", 0.4257, 0.9286, 0.5847], ["O", 0.9323, 0.0784, 0.737], ["La", 0.7599, 0.9745, 0.6057], ["Si", 0.8616, 0.4777, 0.8609], ["Si", 0.0605, 0.1499, 0.6336], ["O", 0.6596, 0.1864, 0.4774], ["O", 0.0738, 0.7107, 0.4896], ["O", 0.351, 0.535, 0.7398], ["O", 0.8155, 0.3168, 0.8644], ["O", 0.4433, 0.6479, 0.9767], ["O", 0.6186, 0.8958, 0.6758], ["La", 0.4729, 0.5326, 0.8495], ["O", 0.9139, 0.3477, 0.7138], ["O", 0.5529, 0.7518, 0.8931], ["La", 0.4286, 0.2365, 0.5592], ["O", 0.5474, 0.6399, 0.6965], ["Si", 0.6802, 0.2282, 0.8467], ["O", 0.8605, 0.4267, 0.9757], ["O", 0.2914, 0.762, 0.4598]]}, "structure_after_r2scan": {"lattice_angstrom": [[8.708, 4.354, 0.0], [-4.354, 8.708, 0.0], [0.0, 0.0, 30.053]], "sites_fractional": [["Si", 0.997, 0.9984, 0.4331], ["Si", 0.2848, 0.0949, 0.4315], ["Si", 0.2128, 0.4038, 0.4288], ["Si", 0.4888, 0.4976, 0.43], ["Si", 0.4213, 0.807, 0.4301], ["Si", 0.7055, 0.9018, 0.4327], ["Si", 0.568, 0.1851, 0.4342], ["Si", 0.9223, 0.3098, 0.4391], ["Si", 0.7741, 0.5927, 0.4394], ["Si", 0.1364, 0.7152, 0.4402], ["C", 0.248, 0.2482, 0.3959], ["C", 0.3515, 0.9518, 0.3964], ["C", 0.4528, 0.6512, 0.3953], ["C", 0.5455, 0.3434, 0.3985], ["C", 0.6457, 0.0494, 0.3978], ["C", 0.7524, 0.7461, 0.3999], ["C", 0.848, 0.4495, 0.4027], ["C", 0.947, 0.1547, 0.401], ["C", 0.0551, 0.8477, 0.4003], ["C", 0.1543, 0.5592, 0.3995], ["Si", 0.0966, 0.2008, 0.3617], ["Si", 0.2006, 0.8988, 0.3618], ["Si", 0.3009, 0.6036, 0.3612], ["Si", 0.3989, 0.2975, 0.3607], ["Si", 0.4998, 0.0004, 0.3607], ["Si", 0.604, 0.6995, 0.3615], ["Si", 0.7002, 0.3971, 0.3636], ["Si", 0.7976, 0.1028, 0.3631], ["Si", 0.9029, 0.7965, 0.3637], ["Si", 0.9994, 0.504, 0.3642], ["C", 0.15, 0.05, 0.326], ["C", 0.45, 0.15, 0.326], ["C", 0.35, 0.45, 0.326], ["C", 0.65, 0.55, 0.326], ["C", 0.55, 0.85, 0.326], ["C", 0.85, 0.95, 0.326], ["C", 0.75, 0.25, 0.326], ["C", 0.05, 0.35, 0.326], ["C", 0.95, 0.65, 0.326], ["C", 0.25, 0.75, 0.326], ["Si", 0.0, 0.0, 0.2898], ["Si", 0.3, 0.1, 0.2898], ["Si", 0.2, 0.4, 0.2898], ["Si", 0.5, 0.5, 0.2898], ["Si", 0.4, 0.8, 0.2898], ["Si", 0.7, 0.9, 0.2898], ["Si", 0.6, 0.2, 0.2898], ["Si", 0.9, 0.3, 0.2898], ["Si", 0.8, 0.6, 0.2898], ["Si", 0.1, 0.7, 0.2898], ["C", 0.25, 0.25, 0.2535], ["C", 0.35, 0.95, 0.2535], ["C", 0.45, 0.65, 0.2535], ["C", 0.55, 0.35, 0.2535], ["C", 0.65, 0.05, 0.2535], ["C", 0.75, 0.75, 0.2535], ["C", 0.85, 0.45, 0.2535], ["C", 0.95, 0.15, 0.2535], ["C", 0.05, 0.85, 0.2535], ["C", 0.15, 0.55, 0.2535], ["Si", 0.1, 0.2, 0.2173], ["Si", 0.2, 0.9, 0.2173], ["Si", 0.3, 0.6, 0.2173], ["Si", 0.4, 0.3, 0.2173], ["Si", 0.5, 1.0, 0.2173], ["Si", 0.6, 0.7, 0.2173], ["Si", 0.7, 0.4, 0.2173], ["Si", 0.8, 0.1, 0.2173], ["Si", 0.9, 0.8, 0.2173], ["Si", 1.0, 0.5, 0.2173], ["C", 0.15, 0.05, 0.1811], ["C", 0.45, 0.15, 0.1811], ["C", 0.35, 0.45, 0.1811], ["C", 0.65, 0.55, 0.1811], ["C", 0.55, 0.85, 0.1811], ["C", 0.85, 0.95, 0.1811], ["C", 0.75, 0.25, 0.1811], ["C", 0.05, 0.35, 0.1811], ["C", 0.95, 0.65, 0.1811], ["C", 0.25, 0.75, 0.1811], ["Si", 0.0, 0.0, 0.1449], ["Si", 0.3, 0.1, 0.1449], ["Si", 0.2, 0.4, 0.1449], ["Si", 0.5, 0.5, 0.1449], ["Si", 0.4, 0.8, 0.1449], ["Si", 0.7, 0.9, 0.1449], ["Si", 0.6, 0.2, 0.1449], ["Si", 0.9, 0.3, 0.1449], ["Si", 0.8, 0.6, 0.1449], ["Si", 0.1, 0.7, 0.1449], ["C", 0.25, 0.25, 0.1087], ["C", 0.35, 0.95, 0.1087], ["C", 0.45, 0.65, 0.1087], ["C", 0.55, 0.35, 0.1087], ["C", 0.65, 0.05, 0.1087], ["C", 0.75, 0.75, 0.1087], ["C", 0.85, 0.45, 0.1087], ["C", 0.95, 0.15, 0.1087], ["C", 0.05, 0.85, 0.1087], ["C", 0.15, 0.55, 0.1087], ["Si", 0.1026, 0.2001, 0.0738], ["Si", 0.1992, 0.8977, 0.0737], ["Si", 0.2961, 0.5975, 0.0712], ["Si", 0.3989, 0.2991, 0.0731], ["Si", 0.5034, 0.9985, 0.0725], ["Si", 0.6039, 0.701, 0.0711], ["Si", 0.7002, 0.4016, 0.0734], ["Si", 0.797, 0.1015, 0.0734], ["Si", 0.8956, 0.8012, 0.0709], ["Si", 0.0029, 0.5012, 0.0705], ["C", 0.1517, 0.0488, 0.0394], ["C", 0.4506, 0.1486, 0.0383], ["C", 0.3471, 0.4452, 0.0352], ["C", 0.6521, 0.5481, 0.0362], ["C", 0.5567, 0.8521, 0.0335], ["C", 0.843, 0.9562, 0.036], ["C", 0.7496, 0.2522, 0.0383], ["C", 0.0574, 0.3455, 0.0355], ["C", 0.9469, 0.6525, 0.0318], ["C", 0.2441, 0.7501, 0.0351], ["Si", 0.9965, 0.0147, 0.0061], ["Si", 0.3057, 0.0826, 0.0042], ["Si", 0.213, 0.365, 0.9972], ["Si", 0.499, 0.5017, 0.0021], ["Si", 0.402, 0.7942, 0.0031], ["Si", 0.6968, 0.9318, 0.993], ["Si", 0.5947, 0.2154, 0.0035], ["Si", 0.9032, 0.2921, 0.0039], ["Si", 0.8013, 0.573, 0.9967], ["Si", 0.0868, 0.7336, 0.997], ["Si", 0.7286, 0.2646, 0.5203], ["O", 0.7476, 0.8757, 0.9458], ["La", 0.9254, 0.0124, 0.8887], ["O", 0.2625, 0.6092, 0.884], ["O", 0.8427, 0.6097, 0.4867], ["O", 0.6187, 0.3805, 0.5346], ["La", 0.3161, 0.625, 0.6675], ["O", 0.0493, 0.051, 0.5869], ["O", 0.0423, 0.8865, 0.9757], ["O", 0.9068, 0.7976, 0.57], ["O", 0.8473, 0.7922, 0.8747], ["O", 0.2309, 0.3428, 0.5483], ["O", 0.297, 0.3975, 0.8209], ["O", 0.1972, 0.9858, 0.7706], ["O", 0.3165, 0.811, 0.7216], ["Si", 0.6226, 0.2323, 0.7467], ["O", 0.9215, 0.5211, 0.8112], ["O", 0.7146, 0.2186, 0.7912], ["O", 0.3679, 0.3892, 0.6213], ["O", 0.4189, 0.1466, 0.4596], ["Si", 0.5322, 0.5372, 0.7414], ["O", 0.5469, 0.3572, 0.9764], ["O", 0.9497, 0.1506, 0.9758], ["O", 0.7134, 0.0772, 0.8674], ["O", 0.5995, 0.6064, 0.7847], ["O", 0.0964, 0.2139, 0.7944], ["O", 0.8183, 0.7004, 0.7143], ["La", 0.8623, 0.7453, 0.7906], ["O", 0.8512, 0.9505, 0.4583], ["O", 0.8673, 0.4722, 0.5775], ["La", 0.1286, 0.4582, 0.7671], ["O", 0.0047, 0.4938, 0.8926], ["O", 0.3522, 0.9869, 0.5449], ["O", 0.4992, 0.0494, 0.613], ["O", 0.3381, 0.8214, 0.6136], ["O", 0.1429, 0.0468, 0.4593], ["Si", 0.8827, 0.181, 0.7051], ["O", 0.9608, 0.9695, 0.8138], ["O", 0.5612, 0.8531, 0.4581], ["O", 0.7154, 0.1637, 0.7068], ["O", 0.1169, 0.5551, 0.6936], ["O", 0.0781, 0.3582, 0.4572], ["O", 0.736, 0.6619, 0.6333], ["O", 0.6056, 0.3902, 0.7317], ["O", 0.6192, 0.547, 0.4585], ["O", 0.096, 0.308, 0.6224], ["O", 0.7416, 0.6383, 0.9531], ["O", 0.1102, 0.6743, 0.9483], ["La", 0.7026, 0.6241, 0.5557], ["O", 0.1969, 0.4364, 0.9499], ["O", 0.6378, 0.0822, 0.975], ["Si", 0.2191, 0.4004, 0.5991], ["O", 0.348, 0.8029, 0.8122], ["O", 0.4769, 0.1534, 0.7509], ["Si", 0.0483, 0.063, 0.7796], ["O", 0.9225, 0.1318, 0.654], ["Si", 0.1436, 0.5489, 0.9144], ["La", 0.4114, 0.0095, 0.6892], ["O", 0.8681, 0.3093, 0.4916], ["La", 0.3324, 0.8472, 0.8865], ["O", 0.2072, 0.0309, 0.8772], ["La", 0.0286, 0.4934, 0.5284], ["Si", 0.6912, 0.728, 0.6808], ["La", 0.1302, 0.8527, 0.5582], ["O", 0.2602, 0.2151, 0.976], ["La", 0.9285, 0.5067, 0.6555], ["O", 0.108, 0.7215, 0.7763], ["O", 0.156, 0.5569, 0.5978], ["La", 0.3266, 0.178, 0.8242], ["O", 0.3494, 0.4501, 0.4577], ["O", 0.5811, 0.8352, 0.5677], ["O", 0.7397, 0.1527, 0.5583], ["O", 0.5463, 0.2961, 0.8541], ["O", 0.7368, 0.5648, 0.8751], ["O", 0.3517, 0.9387, 0.9757], ["Si", 0.2422, 0.8189, 0.7706], ["O", 0.2049, 0.0898, 0.6605], ["Si", 0.7234, 0.7267, 0.9057], ["Si", 0.4438, 0.9147, 0.5839], ["O", 0.9546, 0.0637, 0.735], ["La", 0.7756, 0.965, 0.6049], ["Si", 0.8711, 0.4754, 0.8602], ["Si", 0.0789, 0.1402, 0.6311], ["O", 0.6616, 0.1852, 0.4771], ["O", 0.0774, 0.7028, 0.4895], ["O", 0.3678, 0.5185, 0.7398], ["O", 0.8274, 0.3142, 0.8639], ["O", 0.4443, 0.6475, 0.9775], ["O", 0.6401, 0.8836, 0.674], ["La", 0.4796, 0.5341, 0.8474], ["O", 0.9348, 0.3343, 0.7129], ["O", 0.5624, 0.7502, 0.8925], ["La", 0.4407, 0.2227, 0.56], ["O", 0.5598, 0.6321, 0.6968], ["Si", 0.694, 0.2248, 0.8454], ["O", 0.8613, 0.4268, 0.9763], ["O", 0.2909, 0.7628, 0.4592]]}, "definitions": "The barrier for holes is the channel's valence edge less the insulator's, and that for electrons is the insulator's conduction edge less the channel's. By our own rule, the glass's valence edge passes over one filled level for every 20 anions, which in oxides usually puts it 0.2 to 0.7 eV under the highest, and with nitrogen can put it further. Its conduction edge passes over up to as many empty levels that are spread over fewer than ten atoms.", "run_times": ["r²SCAN and HSE06 on the channel's crystal in our DFT code (8 atoms): 9 s on 16 vCPUs (AMD EPYC).", "melt, quench and vibrations of the glass with PET-MAD, 6 runs (99 atoms): 2,179 to 2,580 s each on 4 vCPUs (AMD EPYC).", "r²SCAN relaxation of the glass in our DFT code, 6 runs (99 atoms): 121 to 336 s each on 16 vCPUs (AMD EPYC, Intel Xeon).", "levels of the glass in our DFT code, once with HSE06 and twice with dielectric-dependent PBE0, 6 runs (99 atoms): 197 to 767 s each on 16 vCPUs (AMD EPYC, Intel Xeon).", "melt and quench of the insulator on the channel with PET-MAD, 10 runs (227 atoms): 1,191 to 1,538 s each on 16 vCPUs (AMD EPYC, Intel Xeon).", "r²SCAN relaxation of the stack in our DFT code, 10 runs (227 atoms): 80 to 244 s each on 16 vCPUs (AMD EPYC, Intel Xeon)."]}